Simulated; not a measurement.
{"formula": "Co2Pd", "space_group": "I4/mmm", "property": "relaxed structure and formation energy", "method": {"name": "r²SCAN", "program": "dft", "known_error": "On magnetic metals in our tests, it missed measured formation enthalpies by 0.08 eV per atom and volumes by 2% on average. Its competing phases and elements may have used any of our builds. Put on one zero, their energies agreed within 0.13 meV per atom in nine of ten, but about one magnetic run in fifty ended in another state."}, "notes": ["A learned potential took the relaxation's first steps, and DFT finished it. No distortion of lower symmetry was looked for, except any that an order of spins or orbitals brings, so the crystal may be unstable against one.", "The hull is built from a list of measured and predicted phases of these elements, in the same method. Most of those were relaxed by a learned potential and then loosely by DFT, which in a few left the potential's cell as it was.", "In our tests the cohesive energies of 22 transition metals missed by 0.4 eV per atom on average, and a compound carries its elements' errors in proportion.", "The states at the Fermi level are averaged over about 0.1 eV.", "The formation energy is relative to ferromagnetic fcc Co (lower in r²SCAN than its usual form) and fcc Pd (ferromagnetic in r²SCAN, unlike the real metal; the moments lower that metal by about 10 meV per Pd atom).", "r²SCAN puts the magnetic metals Cr, Fe and Co too low in energy beside many of their compounds, so one that has been made can seem unstable, most of all where that element is among its competing phases. In our tests, the formation energies of CoSb, Co₂P, Zr₂Co, HfCo₂, FeGe, FeSi and Cr₃Si lay about 0.1 to 0.2 eV per atom above measured ones, but those of Pt's alloys with Cr or Fe (CrPt₃, FePt, FePt₃ and Fe₃Pt) lay about as far below.", "r²SCAN can give a metal moments that are too large, or that the real one lacks, and can choose the wrong order."], "caution": "Some of these results are doubtful; see the notes after them.", "structure": {"cell": {"a": 2.926, "c": 8.814}, "sites": [["Co", "4e", 0, 0, 0.3153], ["Pd", "2a", 0, 0, 0]], "relaxed_in": "r²SCAN", "before_relaxation": {"source": "a calculated one from the Alexandria database", "space_group": "Immm", "cell": {"a": 2.63, "b": 3.541, "c": 8.101}, "sites": [["Co", "4i", 0, 0, 0.3203], ["Pd", "2a", 0, 0, 0]]}}, "values": {"formation_energy_eV_per_atom": 0.041, "energy_above_hull_meV_per_atom": 54, "cohesive_energy_eV_per_atom": 4.48, "band_gap_eV": 0.0, "states_at_fermi_level_per_eV_per_atom": 0.67, "unenhanced_sommerfeld_coefficient_mJ_per_K2_per_mol_of_atoms": 1.59, "density_g_per_cm3": 9.87, "volume_Å3_per_atom": 12.58, "magnetic_order": "ferromagnetic", "kind_of_order_is_decided_in_this_method": true, "net_moment_μB_per_formula_unit": 4.3, "dimensions_of_bonding": 3, "is_polar": false, "nearest_neighbours_Å": {"Co–Co": 2.37, "Co–Pd": 2.63}, "neighbours": {"Co": "4 Co at 2.37 Å and 5 Pd (4 at 2.63 and 1 at 2.78 Å)", "Pd": "10 Co (8 at 2.63 and 2 at 2.78 Å) and 4 Pd at 2.93 Å"}, "lowest_mixture_of_other_formulas": [{"formula": "CoPd2", "space_group": "I4/mmm", "share_of_atoms": 0.5, "formation_energy_eV_per_atom": -0.025, "structure_is_from": "Alexandria"}, {"formula": "Co", "share_of_atoms": 0.5}], "energy_above_that_mixture_meV_per_atom": 54}, "notes_on_the_results": {"notes": ["The crystal's relaxation moved far from the starting structure.", "The crystal's relaxation began in space group Immm with 3 atoms in the primitive cell, and ended within 0.03 Å of the higher symmetry of space group I4/mmm.", "Another structure of this formula, one from Alexandria in space group I4/mmm too, with much the same sites but 2% smaller in volume, lies 11 meV per atom above the crystal."]}, "run_times": {"relaxation_and_ground_state": ["The learned potential PET-OMat, first guess at the structure, which DFT may not use (3 atoms): 8 s on 4 vCPUs (AMD EPYC).", "r²SCAN single point, 21 runs: from 5 s (3 atoms, 1,125 k-points, light settings) to 27 s (6 atoms, 588 k-points, spin-polarised, light settings) on 4 vCPUs (AMD EPYC), summing to 4.7 min.", "r²SCAN single point (12 atoms, 432 k-points, spin-polarised, light settings): 11 s on 16 vCPUs (AMD EPYC).", "r²SCAN relaxation, 2 runs (3 atoms, spin-polarised): 24 s (972 k-points, 9 steps) and 36 s (1,125 k-points, 11 steps) on 4 vCPUs (AMD EPYC).", "r²SCAN relaxation, 7 runs (spin-polarised): from 11 s (6 atoms, 540 k-points, 2 steps) to 27 s (12 atoms, 300 k-points, 7 steps) on 16 vCPUs (AMD EPYC), summing to 2.2 min.", "r²SCAN single point (6 atoms, 600 k-points, spin-polarised, light settings): 16 s on 4 vCPUs (AMD EPYC).", "r²SCAN single point with band energies (3 atoms, 6,561 k-points, bands at 544 k-points, spin-polarised): 13 s on 16 vCPUs (AMD EPYC).", "Together these used 67 vCPU-minutes."]}}